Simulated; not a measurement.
{"material": "amorphous Sb₁₂In₉Ge₈Se₇₁", "family": "selector and phase-change alloys", "design": {"base": "Se", "second": "Ge", "second_percent": 8, "third": "Sb", "third_percent": 12, "fourth": "In", "fourth_percent": 9}, "nominal_atomic_percent": {"Ge": 8.0, "In": 9.0, "Sb": 12.0, "Se": 71.0}, "method": "One cell of this glass. A learned potential (a NEP) made a melt of about 100 atoms at 1400 K. The DFT code then cooled it on r²SCAN+rVV10's own forces, from 1200 to 300 K at 14 K/ps under 0.3 GPa, at Γ, with large-core PAW datasets, a cutoff of 300 eV, a smearing of 0.15 eV, steps of 10 fs and a loose convergence of the electrons. It then relaxed the atoms and the volume at 0 K, with its usual datasets. One cell's values scatter about the glass's. The load was chosen to bring six trial glasses near their measured densities when a learned potential cooled them. So fast a quench leaves more disorder than a real glass has, and the composition may really crystallise or unmix. The DFT code calculated the cells in r²SCAN+rVV10 at Γ, without spin. A cell counts as relaxed if no force is over 0.15 eV/Å. A learned potential proposes how the ions follow a strain or a field, and directions in which it slides are pinned. That can leave one cell's modulus a fifth too high. The moduli are Voigt's averages, an upper bound. Neighbours are counted within 0.4 Å of the sum of their covalent radii but not across four-membered rings, and their means are over the atoms. The mean bond length averages each kind of bond's median. The formation energy is from the elements' crystals, in the same build and at the same cutoff but on their own k-meshes, with no correction. The electrons' responses are plain r²SCAN's. ε∞ and the Born charges are by perturbation theory, on a shifted 2×2×2 mesh. The spectrum is the DFT code's, of independent electrons on a 2×2×2 mesh, with the empty bands raised by HSE06's shift. Tauc's line is fitted where α is 100,000 to 400,000 per cm. The index is at 1550 nm, from that spectrum alone. The index leaves out the defects' absorption, below the Tauc gap or under 0.25 eV in r²SCAN. From that cut up to the foot of the range of Tauc's fit, or to 0.2 eV above the cut if that is higher, ε₂ is capped by a curve of Tauc's form, (1 − cut/E)², which is scaled to meet the spectrum there, so that ε₂ falls to zero with no step. That shape is a choice. The cut, and the share of ε₂ that the cap keeps, are the whole glass's. A nearly gapless cell's index can be a fifth from the others'.", "check_against_measurements": "None of these values has been checked against measurements.", "atoms_in_the_cell": {"Ge": 8, "In": 9, "Sb": 13, "Se": 73}, "density_g_per_cm3": 4.675, "youngs_modulus_gpa": null, "mean_coordination": 2.544, "mean_bond_length_angstrom": 2.515, "formation_energy_ev_per_atom": -0.207, "static_dielectric_constant": 13.081, "refractive_index": 2.699, "tauc_gap_ev": 1.731, "bulk_modulus_gpa": null, "shear_modulus_gpa": null, "electronic_dielectric_constant": 7.524, "hse06_gap_between_levels_at_gamma_ev": 1.885, "failures": [], "structure_relaxed_by_dft": {"cubic_cell_side_angstrom": 14.711, "positions_angstrom": {"Ge": [[9.097, 3.124, 2.327], [11.882, 7.976, 5.598], [13.807, 13.254, 6.129], [3.403, 6.173, 4.475], [5.765, 3.685, 3.514], [8.292, 8.78, 6.605], [7.153, 6.312, 9.429], [2.43, 11.052, 1.943]], "In": [[11.622, 12.886, 0.853], [3.098, 11.555, 9.668], [4.386, 8.54, 11.401], [6.763, 11.01, 8.897], [10.5, 9.895, 2.544], [14.303, 6.72, 12.221], [7.591, 8.395, 12.743], [5.093, 5.467, 13.072], [9.553, 13.99, 10.562]], "Sb": [[14.25, 1.522, 14.188], [9.203, 3.343, 10.815], [8.163, 5.896, 0.624], [3.582, 2.275, 12.886], [6.224, 1.084, 9.058], [11.518, 7.627, 9.197], [11.22, 1.57, 4.97], [13.741, 3.898, 5.88], [14.574, 10.226, 14.27], [14.488, 3.736, 10.526], [2.233, 13.439, 13.208], [13.941, 11.456, 9.382], [0.066, 6.928, 2.906]], "Se": [[4.907, 6.072, 10.4], [6.393, 7.682, 7.616], [10.358, 1.175, 2.546], [7.673, 12.076, 1.118], [1.153, 1.61, 12.03], [7.001, 1.941, 11.379], [9.061, 4.593, 4.183], [2.122, 9.469, 10.857], [11.916, 4.918, 9.402], [9.244, 0.769, 6.408], [9.121, 10.445, 8.024], [2.601, 13.162, 3.031], [5.213, 7.961, 13.887], [3.187, 4.323, 14.353], [0.42, 5.336, 7.513], [2.98, 11.141, 14.33], [14.003, 5.401, 0.95], [10.683, 1.435, 9.796], [1.52, 4.94, 3.752], [8.699, 12.044, 13.737], [2.272, 3.873, 7.216], [12.405, 6.357, 3.944], [1.116, 13.181, 9.414], [12.989, 4.437, 12.518], [7.238, 3.726, 5.385], [6.337, 10.329, 11.406], [9.804, 7.008, 6.354], [4.654, 14.14, 6.542], [9.503, 7.921, 14.389], [11.467, 4.316, 7.142], [11.707, 10.165, 4.827], [3.55, 0.413, 0.011], [8.008, 4.253, 8.611], [3.865, 2.34, 4.027], [11.364, 14.629, 13.609], [8.333, 8.514, 2.796], [6.521, 13.115, 5.269], [12.04, 13.725, 4.501], [13.396, 8.085, 7.414], [4.643, 13.06, 11.291], [0.991, 2.187, 1.491], [7.453, 4.533, 13.256], [13.843, 1.672, 7.357], [12.336, 12.938, 7.917], [5.173, 5.903, 2.891], [11.85, 10.324, 0.223], [7.889, 14.137, 12.793], [10.295, 4.436, 0.791], [2.343, 12.235, 5.184], [12.715, 8.514, 11.291], [0.155, 10.472, 2.11], [4.778, 1.715, 6.154], [6.862, 2.626, 1.687], [0.654, 0.329, 6.123], [7.607, 13.609, 8.822], [7.383, 9.697, 4.586], [3.955, 5.424, 6.713], [3.098, 8.558, 4.729], [9.343, 1.003, 13.923], [9.536, 12.424, 2.555], [0.197, 11.282, 5.399], [8.806, 7.106, 10.853], [14.586, 13.629, 14.541], [13.666, 3.3, 2.034], [7.715, 0.201, 4.614], [13.41, 13.865, 2.498], [10.648, 11.685, 10.975], [3.957, 0.26, 10.055], [0.644, 7.774, 14.346], [12.821, 12.43, 11.533], [4.576, 11.059, 7.595], [1.458, 5.633, 10.79], [4.026, 9.438, 2.74]]}}, "notes_on_the_results": {"why_null": "Values of youngs_modulus_gpa, bulk_modulus_gpa and shear_modulus_gpa that aren't known to be sound are left out."}, "run_times": ["melt and quench on a learned NEP in LAMMPS, and an anneal on PET-MAD-S 1.6, of which only 4 hot melts are used here, 6 runs (97 to 103 atoms): 2,273 to 2,502 s each on 4 vCPUs (AMD EPYC).", "r²SCAN+rVV10 dynamics in the DFT code, for one of a quench's four stages, 16 runs (97 to 103 atoms): 211 to 333 s each on one H100.", "r²SCAN+rVV10 relaxation, 4 runs (97 to 103 atoms): 127 to 156 s each on 8 vCPUs (Intel Xeon).", "r²SCAN optical spectrum and HSE06 levels in the DFT code, 4 runs (97 to 103 atoms): 139 to 210 s each on 16 vCPUs (AMD EPYC).", "r²SCAN+rVV10 elastic constants in the DFT code, with the ions' moves proposed by the learned potential PET-MAD-S 1.6, 4 runs (97 to 103 atoms): 187 to 353 s each on 16 vCPUs (AMD EPYC, Intel Xeon).", "r²SCAN response to a field in the DFT code, 4 runs (97 to 103 atoms): 20 to 26 s each on one H100.", "r²SCAN+rVV10 force constants in the DFT code, along moves proposed by the learned potential PET-MAD-S 1.6, 4 runs (97 to 103 atoms): 152 to 291 s each on 16 vCPUs (AMD EPYC, Intel Xeon)."]}